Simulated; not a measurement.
{"material": "Fm-3m Rh(111) on Fd-3m Pd₁₃Te₃(111)", "family": "joints between two conductors", "design": {"substrate": "Pd13Te3", "film": "Rh", "fit": 1}, "method": "One abrupt interface between two stoichiometric slabs in vacuum, at 0 K, with the film strained to the substrate. Indices are on the axes of each space group's standard setting. Each crystal was relaxed beforehand in r²SCAN+rVV10 in VASP. The learned potential PET-MAD ranked its faces and endings, and with D3 chose the arrangement, and but for magnetic metals and some other magnets set the film's thinning and inner displacements and each slab's far face, which DFT holds as they are. r²SCAN+rVV10 in our DFT code (PAW, 480 eV, dipole correction) relaxed up to 6 Å on each side of the interface, and the same atoms of each slab alone, for up to three pairs of endings. The values are those of the pair with the highest work of separation less the cost of its two cuts, which is the potential's less what the bare slabs gain in DFT.", "check_against_measurements": {"summary": "The works were compared with published values for 30 pairs. The 6 pairs of solid elements, whose values rest on estimated surface energies, were 0.27 J/m² off (root mean square), but the 24 of a metal on a carbide, nitride or boride, mostly measured as liquid drops and then raised by 28% (the median by which the solid metals' calculated surface energies exceed their liquids' measured surface tensions), were 1.3 J/m² too high on average, and their differences hardly beat predicting none (1.15 against 1.26 J/m²). The work functions of 41 faces, nearly all of elements, were 0.31 eV off, and 0.11 eV too low on average. Works between other compounds, and the distance, are unchecked. About a fifth of the library was added after this comparison: most of its magnets, ordered alloys and semimetals, every crystal of over 24 atoms, and those with Pr, Nd or a noble gas.", "properties": {"work of separation": {"bar": "missed, with an error in a change of 1.18 J/m², against a bar of 0.45 and 1.44 for predicting no change", "least_change_taken_as_resolved": "1.45 J/m²"}, "contact potential": {"bar": "missed, with an error in a change of 0.41 eV, against a bar of 0.30 and 0.82 for predicting no change", "least_change_taken_as_resolved": "0.45 eV"}}}, "warnings": ["Only those faces of Pd₁₃Te₃ that have small cells were tried, so it may have one of lower energy.", "Nothing tests how far the two crystals would react in time, or whether this interface could be grown. Other faces, endings or oxygen contents can give very different values."], "substrate": {"formula": "Pd13Te3", "space_group": "Fd-3m", "lattice_lengths_A": [12.745, 12.745, 12.745], "face": "(111)", "cells_in_the_ending": 1, "outer_planes_before_relaxing": "Pd₄, Pd₃Te at 0.8 Å, Pd₃Te at 1.8 Å, Pd₃Te at 2.8 Å", "on_the_relaxed_bare_face": "each element's outermost atom lies at a depth of 0.0 Å for Pd and 0.6 Å for Te", "bare_work_function_eV": 4.66}, "film": {"formula": "Rh", "space_group": "Fm-3m", "lattice_lengths_A": [3.795, 3.795, 3.795], "face": "(111)", "cells_in_the_ending": 1, "outer_planes_before_relaxing": "Rh, Rh at 2.2 Å", "note": "The lattice lengths are the unstrained crystal's, and the bare levels the strained film's.", "bare_work_function_eV": 5.3}, "fit": "12 cells of Rh(111) on 1 of Pd₁₃Te₃(111), with [11-2] along [10-1], in 70.3 Å² and 136 atoms; the film is strained by −3.0% and −3.0% in the plane and +1.9% along its normal", "values": {"work_of_separation_J_per_m2": 3.15, "shortest_distance_across_A": 2.59, "contact_potential_eV": 0.63}, "standard_errors": {"work_of_separation_J_per_m2": 0.02, "contact_potential_eV": 0.01, "shortest_distance_across_A": 0.01}, "definitions": {"work_of_separation_J_per_m2": "The energy to part the interface into two relaxed slabs, with the film still strained.", "shortest_distance_across_A": "The shortest distance between an atom of the substrate and one of the film.", "contact_potential_eV": "The film's work function less the substrate's, on the bare faces that join.", "standard_errors": "Rough allowances for tied endings, a field in a slab, charge in r²SCAN's bands or a semimetal's gap on the k-mesh. They aren't statistical, and leave out the method's own error."}, "search": ["the learned potential PET-MAD, with D3's dispersion, relaxed 30 placings of 3 pairs of endings, and has a work of separation of 3.35 J/m² for this one", "Pd₁₃Te₃ ends, before relaxing and in one cell of its face, in Pd₄, Pd₃Te at 0.8 Å, Pd₃Te at 1.8 Å, Pd₃Te at 2.8 Å"], "other_endings": ["in the same DFT with Pd₁₃Te₃ ending in Pd, Pd₄ at 1.0 Å, Pd₃Te at 1.8 Å, Pd₃Te at 2.8 Å (the cut goes through a plane of Pd₄, and leaves it partly filled, with Pd), which ranks 0.08 J/m² behind: contact potential +0.61 eV and work of separation 3.12 J/m², with a bare work function of 4.69 eV for Pd₁₃Te₃ and Rh–Pd nearest across (its joined cell's furthest atom, of Pd, moved 0.92 Å)", "in the same DFT with Pd₁₃Te₃ ending in Pd₄, PdTe₃ at 0.9 Å, Pd₄ at 1.8 Å, Pd₄ at 2.9 Å, which ranks 0.41 J/m² behind: contact potential +0.70 eV and work of separation 2.74 J/m², with a bare work function of 4.60 eV for Pd₁₃Te₃ and Rh–Pd nearest across (its joined cell's furthest atom, of Pd, moved 0.37 Å)", "another pair of endings ties with the first, in this ranking or in the potential's alone, so its values could have come first"], "bonding": "shortest distance across 2.59 Å (Rh–Pd, the film's atom first); contacts within 1.17 times their covalent radii and 0.7 Å of both atoms' shortest: Rh–Pd 29.9 per nm² at 2.59–2.90 Å, Rh–Te 4.3 per nm² at 3.18–3.22 Å", "structure": {"cell_A": [[9.012, 0.0, 0.0], [-4.506, 7.804, 0.0], [0.0, 0.0, 40.32]], "symbols": "Pd Pd Pd Pd Pd Te Te Te Pd Pd Pd Pd Pd Pd Pd Pd Pd Pd Pd Te Pd Pd Pd Te Te Pd Pd Pd Pd Pd Pd Pd Pd Pd Pd Pd Pd Te Te Te Pd Pd Pd Pd Pd Pd Pd Pd Pd Pd Pd Te Pd Pd Pd Te Te Pd Pd Pd Pd Pd Pd Pd Rh Rh Rh Rh Rh Rh Rh Rh Rh Rh Rh Rh Rh Rh Rh Rh Rh Rh Rh Rh Rh Rh Rh Rh Rh Rh Rh Rh Rh Rh Rh Rh Rh Rh Rh Rh Rh Rh Rh Rh Rh Rh Rh Rh Rh Rh Rh Rh Rh Rh Rh Rh Rh Rh Rh Rh Rh Rh Rh Rh Rh Rh Rh Rh Rh Rh Rh Rh Rh Rh Rh Rh", "substrate_atoms": 64, "positions_from_the_learned_potential_A": [[4.51, 2.61, 7.02], [-2.23, 6.5, 7.02], [0.01, 2.64, 7.02], [2.24, 6.5, 7.02], [0.0, 0.01, 7.79], [2.25, 3.91, 7.51], [-2.24, 3.91, 7.5], [0.01, 7.8, 7.5], [6.68, 1.35, 8.36], [4.51, 5.12, 8.36], [2.34, 1.35, 8.36], [0.0, 5.21, 8.53], [-2.43, 6.61, 9.63], [2.44, 6.61, 9.63], [0.01, 2.39, 9.62], [4.51, 2.6, 9.7], [0.0, 7.7, 10.18], [2.16, 3.96, 10.18], [-2.16, 3.96, 10.18], [0.0, 0.0, 10.41], [6.75, 1.31, 11.28], [2.27, 1.31, 11.28], [4.51, 5.19, 11.28], [0.0, 5.2, 11.27], [4.51, 2.6, 12.21], [0.0, 2.73, 12.3], [-2.14, 6.44, 12.3], [2.14, 6.44, 12.3], [0.0, 0.0, 12.9], [2.44, 3.79, 13.05], [6.57, 3.79, 13.05], [4.51, 0.22, 13.05], [-0.0, 5.2, 14.05], [6.87, 1.23, 14.14], [4.51, 5.34, 14.14], [2.14, 1.23, 14.14], [4.51, 2.6, 14.97], [-2.25, 6.5, 14.97], [2.25, 6.5, 14.97], [-0.0, 2.6, 14.97], [2.16, 3.95, 15.82], [-0.0, 7.7, 15.83], [-2.17, 3.95, 15.82], [-0.0, 0.0, 15.95], [6.61, 1.38, 16.95], [2.39, 1.38, 16.96], [4.5, 5.03, 16.96], [-0.0, 5.2, 16.96], [-0.01, 2.49, 17.54], [-2.35, 6.55, 17.54], [2.34, 6.56, 17.54], [4.5, 2.6, 17.57], [2.29, 3.87, 18.75], [6.71, 3.87, 18.76], [4.5, 0.04, 18.76], [4.5, 7.79, 18.75], [-0.0, 5.2, 19.47], [4.51, 5.3, 19.86], [6.84, 1.23, 19.86], [2.14, 1.25, 19.86], [4.5, 2.59, 20.1], [-2.1, 6.42, 20.15], [2.11, 6.39, 20.14], [-0.02, 2.77, 20.15], [2.23, 1.27, 33.3], [-1.52, 7.77, 31.11], [3.74, 1.28, 28.91], [2.24, 1.28, 26.68], [-1.52, 7.78, 24.49], [3.73, 1.25, 22.23], [-0.02, 5.17, 33.3], [0.73, 3.87, 31.11], [1.49, 5.18, 28.91], [-0.02, 5.18, 26.69], [0.74, 3.87, 24.49], [1.48, 5.15, 22.33], [-0.02, 2.57, 33.3], [0.73, 1.27, 31.11], [1.49, 2.58, 28.91], [-0.02, 2.57, 26.71], [0.73, 1.28, 24.45], [1.51, 2.58, 22.26], [4.49, 7.77, 33.3], [5.24, 6.47, 31.11], [-3.02, 7.78, 28.91], [4.49, 7.78, 26.65], [5.24, 6.48, 24.45], [-3.03, 7.79, 22.25], [-2.27, 6.47, 33.3], [-1.52, 5.17, 31.11], [-0.77, 6.48, 28.91], [-2.27, 6.48, 26.71], [-1.53, 5.18, 24.5], [-0.74, 6.48, 22.35], [6.74, 3.87, 33.3], [7.49, 2.57, 31.11], [-0.77, 3.88, 28.91], [6.74, 3.88, 26.67], [7.49, 2.57, 24.49], [-0.79, 3.89, 22.35], [6.74, 1.27, 33.3], [2.98, 7.77, 31.11], [8.24, 1.28, 28.91], [6.74, 1.28, 26.68], [2.99, 7.78, 24.45], [8.25, 1.26, 22.24], [4.49, 5.17, 33.3], [5.24, 3.87, 31.11], [5.99, 5.18, 28.91], [4.49, 5.18, 26.68], [5.24, 3.87, 24.45], [5.99, 5.16, 22.25], [4.49, 2.57, 33.3], [5.24, 1.27, 31.11], [5.99, 2.58, 28.91], [4.49, 2.58, 26.69], [5.24, 1.28, 24.45], [6.02, 2.57, 22.24], [-0.02, 7.77, 33.3], [0.73, 6.47, 31.11], [1.49, 7.78, 28.91], [-0.02, 7.78, 26.67], [0.74, 6.48, 24.49], [1.47, 7.8, 22.25], [2.23, 6.47, 33.3], [2.98, 5.17, 31.11], [3.74, 6.48, 28.91], [2.24, 6.48, 26.71], [2.99, 5.18, 24.48], [3.75, 6.48, 22.25], [2.23, 3.87, 33.3], [2.98, 2.57, 31.11], [3.74, 3.88, 28.91], [2.24, 3.87, 26.67], [2.99, 2.57, 24.45], [3.73, 3.9, 22.23]], "relaxed_positions_A": [[4.51, 2.61, 7.02], [-2.23, 6.5, 7.02], [0.01, 2.64, 7.02], [2.24, 6.5, 7.02], [0.0, 0.01, 7.79], [2.25, 3.91, 7.51], [-2.24, 3.91, 7.5], [0.01, 7.8, 7.5], [6.68, 1.35, 8.36], [4.51, 5.12, 8.36], [2.34, 1.35, 8.36], [0.0, 5.21, 8.53], [-2.43, 6.61, 9.63], [2.44, 6.61, 9.63], [0.01, 2.39, 9.62], [4.51, 2.6, 9.7], [0.0, 7.7, 10.18], [2.16, 3.96, 10.18], [-2.16, 3.96, 10.18], [0.0, 0.0, 10.41], [6.75, 1.31, 11.28], [2.27, 1.31, 11.28], [4.51, 5.19, 11.28], [0.0, 5.2, 11.27], [4.51, 2.6, 12.21], [0.0, 2.73, 12.3], [-2.14, 6.44, 12.3], [2.14, 6.44, 12.3], [0.0, 0.0, 12.9], [2.44, 3.79, 13.05], [6.57, 3.79, 13.05], [4.51, 0.22, 13.05], [0.0, 5.2, 14.05], [6.87, 1.23, 14.14], [4.51, 5.34, 14.14], [2.14, 1.23, 14.14], [4.51, 2.6, 14.97], [-2.25, 6.5, 14.97], [2.25, 6.5, 14.97], [0.0, 2.6, 14.97], [2.17, 3.95, 15.82], [-0.0, 7.68, 15.81], [-2.15, 3.96, 15.81], [0.0, -0.0, 15.95], [6.61, 1.39, 16.94], [2.41, 1.39, 16.97], [4.51, 5.02, 16.97], [0.01, 5.2, 17.01], [0.01, 2.49, 17.53], [-2.35, 6.56, 17.53], [2.35, 6.56, 17.53], [4.52, 2.59, 17.59], [2.29, 3.89, 18.72], [6.72, 3.89, 18.73], [4.5, 0.04, 18.73], [4.5, 7.81, 18.8], [0.01, 5.2, 19.52], [4.51, 5.3, 19.86], [6.82, 1.26, 19.86], [2.16, 1.26, 19.86], [4.49, 2.6, 20.11], [-2.11, 6.42, 20.14], [2.11, 6.43, 20.15], [-0.01, 2.77, 20.15], [2.22, 1.25, 33.35], [-1.53, 7.75, 31.15], [3.73, 1.26, 28.95], [2.24, 1.27, 26.71], [-1.53, 7.78, 24.51], [3.73, 1.26, 22.27], [-0.03, 5.15, 33.35], [0.72, 3.85, 31.15], [1.47, 5.16, 28.95], [-0.02, 5.17, 26.72], [0.72, 3.87, 24.52], [1.48, 5.15, 22.34], [-0.03, 2.55, 33.35], [0.72, 1.25, 31.15], [1.47, 2.56, 28.95], [-0.02, 2.57, 26.73], [0.73, 1.28, 24.49], [1.51, 2.58, 22.29], [4.47, 7.76, 33.35], [5.22, 6.45, 31.15], [-3.03, 7.76, 28.95], [4.48, 7.78, 26.7], [5.24, 6.48, 24.49], [-3.03, 7.8, 22.28], [-2.28, 6.46, 33.35], [-1.53, 5.15, 31.15], [-0.78, 6.46, 28.95], [-2.28, 6.48, 26.74], [-1.53, 5.19, 24.52], [-0.75, 6.48, 22.35], [6.73, 3.85, 33.35], [7.48, 2.55, 31.15], [-0.78, 3.86, 28.95], [6.73, 3.87, 26.7], [7.49, 2.57, 24.51], [-0.79, 3.89, 22.35], [6.73, 1.25, 33.35], [2.97, 7.75, 31.15], [8.23, 1.26, 28.95], [6.74, 1.27, 26.72], [2.98, 7.77, 24.49], [8.23, 1.26, 22.27], [4.47, 5.15, 33.35], [5.22, 3.85, 31.15], [5.98, 5.16, 28.95], [4.49, 5.17, 26.71], [5.23, 3.87, 24.49], [5.98, 5.16, 22.28], [4.47, 2.55, 33.35], [5.22, 1.25, 31.15], [5.98, 2.56, 28.95], [4.49, 2.57, 26.73], [5.23, 1.28, 24.49], [6.01, 2.58, 22.27], [-0.03, 7.76, 33.35], [0.72, 6.45, 31.15], [1.47, 7.76, 28.95], [-0.02, 7.78, 26.7], [0.74, 6.48, 24.52], [1.47, 7.8, 22.29], [2.22, 6.46, 33.35], [2.97, 5.15, 31.15], [3.73, 6.46, 28.95], [2.24, 6.48, 26.74], [2.99, 5.18, 24.51], [3.75, 6.48, 22.29], [2.22, 3.85, 33.35], [2.97, 2.55, 31.15], [3.73, 3.86, 28.95], [2.23, 3.87, 26.7], [2.99, 2.58, 24.48], [3.72, 3.9, 22.27]], "largest_force_eV_per_A": 0.034}, "run_times": ["structure search with the learned potential PET-MAD and D3 (136 atoms): 178 s on 16 vCPUs (Intel Xeon).", "r²SCAN+rVV10 relaxation of a slab in our DFT code, 7 runs (64 to 136 atoms): 46 to 519 s each on 16 vCPUs (AMD EPYC, Intel Xeon).", "r²SCAN+rVV10 single point of a slab in our DFT code, 7 runs (64 to 136 atoms): 42 to 734 s each on 16 vCPUs (AMD EPYC, Intel Xeon)."]}